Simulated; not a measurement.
{"formula": "Y4Se3S", "space_group": "Pm-3m", "property": "band gap", "method": {"name": "HSE06, without phonons or spin–orbit coupling", "program": "dft", "known_error": "In our tests HSE06 closed several narrow gaps, of up to 0.3 eV, and an optical one of 0.75 eV. A zero can also be false where the real crystal has a lower symmetry."}, "notes": ["The calculation keeps the crystal's symmetry, so it could miss a gap that needs orbitals or charges to order, or atoms to pair."], "caution": "The crystal's structure or ground state is in some doubt; see the notes after the results.", "structure": {"cell": {"a": 5.705}, "sites": [["Y", "1a", 0, 0, 0], ["Y", "3c", 0, 0.5, 0.5], ["Se", "3d", 0.5, 0, 0], ["S", "1b", 0.5, 0.5, 0.5]], "relaxed_in": "r²SCAN", "starting_structure": "a calculated one from the Alexandria database"}, "values": {"band_gap_eV": 0.0}, "ground_state": {"method": "r²SCAN", "program": "dft", "energy_above_hull_meV_per_atom": 31, "band_gap_eV": 0.0, "magnetic_order": "none"}, "notes_on_the_results": {"notes": ["The remaining notes are on the crystal's structure and ground state.", "Another structure of this formula, one from Alexandria in space group Cmmm, lies 26 meV per atom below the crystal."]}, "run_times": {"this_property": ["HSE06 single point with band energies (8 atoms, 5×5×5 k-mesh, bands at 5 k-points): 19 s on 16 vCPUs (AMD EPYC)."]}}